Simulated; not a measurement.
{"formula": "Hf5Mn4Pd", "space_group": "P4/mmm", "property": "orbital make-up of the electronic states", "method": {"name": "r²SCAN, with Löwdin's projections of the states", "program": "our DFT code", "known_error": "In our tests on 61 crystals, our DFT code and VASP agreed within 0.05 eV on a centre and 1 point on a share nine times in ten, but another choice of orbitals often changes a share by 10 to 60% of itself, and typically moves a centre by 0.1 eV, or by 0.3 for an early metal's d and 0.7 for a metal's p."}, "notes": ["Our DFT code projects the states on free atoms' orbitals, made orthogonal by Löwdin's method, and our own script averages over energy, so counts and shares are approximate.", "A shell's centre is the mean energy of the middle 80% of its filled states, over all its element's atoms, and its marks are the means around their 10% and 90% points. Its count includes its share of the bonds, so a formally empty shell has one too.", "Energies are from the Fermi level, and states are counted down to −12 eV, or −17 for Hf 5d. A shell may have gaps between its marks, so its centre is a mean and needn't be a level. Weight in a distant band can pull a mark far out, and the centre too.", "Densities of states are of both spins, and are converged to about 5%, except beside narrow peaks and in dips. Those at the Fermi level are averaged over about 0.1 eV, so beside a steep edge they take in its tail.", "The rest of the states lies in shells that aren't named, such as most elements' outer s, or in no orbital, as between the atoms. Most metals' empty p shells aren't projected on, so their neighbours' counts and shares take in part of that weight.", "These states are calculated without spin–orbit coupling, which would split Hf 5d.", "The remaining notes are on the crystal's structure and ground state.", "r²SCAN can give a metal moments that are too large, or that the real one lacks, and can choose the wrong order.", "r²SCAN's large moments on Mn made several metals' volumes over 5% too large in our tests."], "caution": "The crystal's structure or ground state is in some doubt; see the notes after the results.", "values": {"filled_shells": {"Hf 5d": {"electrons_per_atom": 3.1, "centre_eV": -2.19, "lower_mark_eV": -4.3, "upper_mark_eV": -0.5}, "Mn 3d": {"electrons_per_atom": 5.8, "centre_eV": -1.92, "lower_mark_eV": -3.4, "upper_mark_eV": -0.6}, "Pd 4d": {"electrons_per_atom": 9.2, "centre_eV": -4.18, "lower_mark_eV": -5.2, "upper_mark_eV": -2.5}}, "states_at_the_fermi_level_per_eV_per_atom": 0.58, "mean_states_per_eV_per_atom_in_ranges_from_the_fermi_level": {"−1.5 to 0 eV": 1.17, "−0.3 to 0 eV": 0.74, "0 to 0.3 eV": 0.68, "0 to 1.5 eV": 0.8}, "shares_at_the_fermi_level_percent": {"Mn 3d": 39, "Hf 5d": 38, "Pd 4d": 2, "the rest": 21}, "states_at_the_fermi_level_per_eV_per_atom_of_its_element": {"Hf 5d": 0.44, "Mn 3d": 0.57, "Pd 4d": 0.1}}, "structure": {"cell": {"a": 3.193, "c": 16.712}, "sites": [["Hf", "1a", 0, 0, 0], ["Hf", "2g", 0, 0, 0.2138], ["Hf", "2g", 0, 0, 0.3953], ["Mn", "2h", 0.5, 0.5, 0.1091], ["Mn", "2h", 0.5, 0.5, 0.3081], ["Pd", "1d", 0.5, 0.5, 0.5]], "relaxed_in": "r²SCAN", "starting_structure": "a calculated one from the Alexandria database"}, "ground_state": {"method": "r²SCAN", "program": "our DFT code", "energy_above_hull_meV_per_atom": 103, "magnetic_order": "antiferromagnetic", "kind_of_order_is_decided_in_this_method": false}, "notes_on_the_results": {"notes": ["Within 1.5 eV of the Fermi level the density of states, per eV and atom and averaged over about 0.1 eV, is highest (1.68) at −1.25 eV. It stays above half of that from −2.03 to −0.33 eV, which reaches beyond those 1.5 eV. Within 1.5 eV of the Fermi level it is lowest (0.58) at the Fermi level.", "The remaining notes are on the crystal's structure and ground state.", "The magnetic order is undecided, since the lowest states are too close to rank with confidence."]}, "run_times": {"this_property": ["Our DFT code, r²SCAN single point with density of states (20 atoms, 363 k-points, 1,323-point k-mesh for the density of states, spin-polarised): 73 s on 16 vCPUs (AMD EPYC)."]}}